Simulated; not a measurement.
{"formula": "Cu2HgSnSeS3", "space_group": "Cm", "property": "point defect", "of": {"defect": "F on Se's site"}, "method": {"name": "r²SCAN supercell at one k-point, searched from several starting structures in PBEsol, corrected for its size, and set against HSE06's band edges", "program": "VASP 6.6.1, with our DFT code for the band edges and the permittivity, and pydefect 0.10.1 for the correction", "known_error": "Twenty donors' levels were 0.15 eV from measured ones on average, but the seven deeper than 0.1 eV were 0.4 off and the worst 1.4; formation energies were 0.5 eV off for Schottky and Frenkel pairs, nearly all in halides, and a like calculation of neutral oxygen vacancies was 0.8 eV off; those tests had no host whose gap r²SCAN closes."}, "notes": ["Charges from +1 to −3 were calculated, in a supercell of 48 atoms whose images lie 10.5 Å apart. There, at one mean-value k-point, away from Γ, VASP relaxed 20 defect structures with PBEsol, and then, with r²SCAN, the best at each charge that the defect held. A relaxation stops, often at its first step in the second functional, once it is predicted to gain under 4 meV more in the first or 8 meV in the second, and that gain is counted. One that runs out of steps may have up to 50 meV left. The size correction (after Kumagai and Oba) uses a static permittivity of 14.2 to 17.0 by axis, from our DFT code's perturbation theory with r²SCAN. That functional gives this crystal next to no gap, so the permittivity is a rough one, from a coarse k-mesh that avoids the points of high symmetry.", "F₂ is taken as no richer than at 1000 K and 1 bar, and all else is at 0 K.", "The remaining notes are on the crystal's structure and ground state.", "r²SCAN puts Cu's and Ag's filled d levels too high, so such a compound's gap is typically 0.6 to 1.1 eV too narrow, and can close."], "caution": "Some of these results are doubtful; see the notes after them.", "structure": {"cell": {"a": 7.993, "b": 7.996, "c": 6.811, "beta": 125.59}, "sites": [["Cu", "4b", 0, 0.2354, 0], ["Hg", "2a", 0.4927, 0, 0.4815], ["Sn", "2a", 0.9855, 0, 0.4834], ["Se", "2a", 0.3779, 0, 0.7762], ["S", "2a", 0.8892, 0, 0.7654], ["S", "4b", 0.351, 0.2607, 0.2053]], "relaxed_in": "r²SCAN", "starting_structure": "a calculated one from the Open Quantum Materials Database"}, "values": {"host_band_gap_eV": 0.62, "stable_charges": [1, 0], "transition_levels": [{"charges": "+1/0", "above_valence_band_eV": 0.61, "below_conduction_band_eV": 0.01, "kind": "shallow donor"}], "formation_energy_with_fermi_level_at_valence_band_top_eV": {"+1": 0.52, "0": 1.14, "-1": 1.86}, "formation_energy_with_fermi_level_in_mid_gap_eV": 0.83, "growth_for_these_energies": {"favours_the_defect": "most", "chemical_potentials_from_elements_at_0_K_eV": {"F": -3.37, "Se": -0.52}, "in_equilibrium_with": ["the phases into which the crystal would decompose, in its place", "elemental Hg", "solid HgSe from the Materials Project", "solid SnS from the Materials Project", "solid Sn₇F₁₆ (structure by analogy)", "solid Sn₂S₃ from the Materials Project"]}}, "ground_state": {"method": "r²SCAN", "program": "our DFT code", "energy_above_hull_meV_per_atom": 26, "magnetic_order": "none"}, "notes_on_the_results": {"notes": ["Aligned by the mean electrostatic potential, HSE06's valence-band top lies 0.58 eV below r²SCAN's, and its conduction-band bottom level with r²SCAN's, whose gap is 0.04 eV with the supercell's settings. Since its bands meet or nearly do, r²SCAN's edges needn't be the same states as HSE06's, so whatever rests on them is rough. Spin–orbit coupling is left out, and may narrow that gap by up to a few tenths of an eV. Unless it is said below, a deep level stays put while those edges move, so its depth changes by that edge's shift.", "The level (+1/0) is shallow: no deeper state of its electron was found by a search that began in PBEsol, and a hydrogen-like model with a calculated band mass of 0.1 free-electron masses binds it by under 0.01 eV. No negative state was found to be stable in the gap (though the crossing (+1/−1) lies only 0.05 eV inside the conduction band).", "At a charge of +1, it has 1 Sn at 1.98 Å and 1 Hg at 2.83 Å, where Se had 2 Cu at 2.45 Å, 1 Sn at 2.56 Å and 1 Hg at 2.65 Å (of which 2 Cu are now 3.36 to 3.49 Å away), and lies 0.9 Å off the site.", "At a charge of −1 it or the atoms near it can rearrange, but the best such structure that was found misses being stable by 0.10 eV where it comes nearest: it has 2 Cu at 2.25 to 2.30 Å and 1 Sn at 2.31 Å, where Se had 2 Cu at 2.45 Å, 1 Sn at 2.56 Å and 1 Hg at 2.65 Å (of which 1 Hg is now 3.01 Å away), and lies 0.9 Å off the site.", "These energies put the crystal 26 meV per atom above its competing phases of other formulas, which is within the functional's error, so it is taken as level with them, which narrows the chemical potentials' range or fixes them.", "With the Fermi level at the valence-band top, the formation energy is 3.27 eV at a charge of −2 and 4.65 eV at −3. By these runs those charges are never stable, and in a larger cell the defect may not keep them.", "With so narrow a gap in r²SCAN the bands are far from parabolic, so the band mass is rough, and so is a shallow level's depth. Only the nearest neighbours are listed, so longer bonds may be left out."]}, "run_times": {"this_property": ["Our DFT code, r²SCAN single point (8 atoms, 60 k-points): 6 s on 4 vCPUs (AMD EPYC).", "Our DFT code, HSE06 single point with band energies, 2 runs (8 atoms, 80 k-points): 1.7 min (bands at 5 k-points) and 2.6 min (bands at 2 k-points) on 16 vCPUs (Intel Xeon).", "Our DFT code, HSE06 single point (8 atoms, 80 k-points): 80 s on 16 vCPUs (Intel Xeon).", "Our DFT code, r²SCAN single point with band energies (8 atoms, 5×5×5 k-mesh, bands at 4 k-points): 12 s on 4 vCPUs (AMD EPYC).", "Our DFT code, r²SCAN DFPT permittivity and Born charges with their ground state (8 atoms, 48 k-points): 3.1 min on 16 vCPUs (Intel Xeon).", "Our DFT code, r²SCAN DFPT Γ-point phonons with their ground state (8 atoms, 48 k-points): 11 min on 16 vCPUs (Intel Xeon).", "pydefect, finite-size charge corrections, 26 runs: 2 to 4 s each on 4 vCPUs (AMD EPYC), summing to 60 s.", "Its runs, timed or not, include those on the perfect crystal, and any on an element, but not those behind its hull of competing phases."]}}